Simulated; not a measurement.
{"step": "CH3I* → CH3* + I*", "face": "CoSi₂(111)", "about": "Part of a network of reactions for the thermal atomic layer deposition of CoSi2 on itself. The slab was cut from the crystal at rev-vdW-DF2's lattice (a = 5.349 Å), and is 10.7 Å thick, with its lowest 50% of atoms held and Si outermost. In rev-vdW-DF2 it had the lowest surface energy of 18 endings of 9 low-index faces that aren't polar, each in its smallest cell, at chemical potentials midway between those of the film's equilibria with its two neighbouring solids. In rev-vdW-DF2's tests of this slab with Cl, CO and an adatom, a finer k-mesh than the energies' moved an energy of adsorption by up to 0.02 eV (1.6%), a wider cell (where the site was the same) by 0.01 eV (1.2%), and more held layers by 0.09 eV (7.5%), where the percentages are of those energies' mean size.", "method": "Plane-wave PAW DFT in our DFT code. rev-vdW-DF2 made the structures and vibrations, from starts that learned potentials proposed, and r²SCAN+rVV10, optB88-vdW and RPBE are single points on those structures. optB88-vdW is close kin to rev-vdW-DF2, so their agreement shows little, and RPBE has no dispersion, so it binds large fragments too weakly. A star marks what is adsorbed. Each fragment is alone in its cell on a clean face, where a film that grows is crowded and rough. Energies are electronic, with no zero-point energy unless they say so. The slab is Co36Si72, with its lowest 54 atoms held, in a cell of 1.12 nm² by 27.5 Å, with a dipole correction. Its k-mesh is 2×2 shifted for structures and 3×3 shifted for energies, which are extrapolated from a Gaussian smearing of 0.2 eV. Each energy had a search for lower electronic states. rev-vdW-DF2's also tested for a magnet, and the other methods have spin only where it found one. Wavenumbers are with the slab held still, so by the reduced mass the stretch of a bond to one of its atoms is too low, by up to about half where that atom is much the lighter. Reactants and products are each at their lowest found, and apart, from runs that aren't among those timed here. Free molecules and solids were relaxed in rev-vdW-DF2 too, in cells and meshes of their own, and each method has one cutoff for them and the slab. Atoms count as bonded within 1.22 times the sum of their covalent radii plus 0.1 Å, and hollows of different stacking aren't told apart.", "search": "The learned potential PET-MAD began 18 scans and 40 guesses with the bonds half made, and refined the lowest, which it also tried at 24 other places. Another learned potential climbed from 32 copies of the lowest tops. DFT tried 3 of the lowest paths, and a lower one may exist. Moves between sites and conformers are taken to be faster than the step. One calculator jumped between all these structures, which is the likely cause of any warning on its trajectory's energy.", "known_errors": ["Against 15 barriers of small molecules on Ru, Rh, Ir and NiAl, derived from measurements (three are those of functionals that match molecular beams, one of them RPBE), the mean absolute error was 0.41 eV (46% of the mean size) in rev-vdW-DF2, 0.50 (55%) in r²SCAN+rVV10, 0.35 (39%) in optB88-vdW and 0.16 (18%) in RPBE. On average rev-vdW-DF2 put the 7 from the gas 0.56 eV (77%) too low, the 5 splittings on the surface 0.29 eV (31%) too low and the 3 recombinations 0.28 eV (22%) too high. In rev-vdW-DF2, 29 differences between them of over 0.2 eV (0.87 on average) were 58% off, and 86% had the right sign. So rev-vdW-DF2 missed our pass mark (0.2 eV and 25%, with differences under 50% off and 85% right in sign). RPBE met it. Trends between faces are barely tested. No measured case had a halogen, a precursor or a large ligand, or was on Mo or a silicide.", "A random 162 steps were searched again on PET-MAD alone, about three times as hard and from another seed. In rev-vdW-DF2 its top was over 0.1 eV lower (about 14% of a typical barrier) in 24, and that much higher in 11. Only 10 of the lower ones were converged saddles that lead to the products, and those were at most 0.5 eV lower.", "As a test of the program alone, VASP made r²SCAN+rVV10 single points on the same structures for 1099 steps of smaller fragments without spin. Its barriers differed from our DFT code's by a mean 0.004 eV (0.6% of their mean size), and by at most 0.03."], "outcome": "The top is a saddle that was converged on DFT's forces, with a negative curvature along its mode. DFT relaxations from its two sides gave the structures before and after it. Those could stop at 0.05 eV/Å, so either may be a shelf and no true minimum.", "top_above_the_reactants_eV": {"rev-vdW-DF2": 0.72, "r²SCAN+rVV10": 0.77, "optB88-vdW": 0.7, "RPBE": 0.75, "range": "0.07 eV, 10% of their mean size (0.07 eV without RPBE)"}, "top_above_the_free_molecule_eV": {"rev-vdW-DF2": 0.27, "r²SCAN+rVV10": 0.11, "optB88-vdW": 0.28, "RPBE": 0.97, "range": "0.86 eV, 211% of their mean size (0.17 eV without RPBE)", "signs": "agree"}, "reaction_energy_eV": {"rev-vdW-DF2": -1.49, "r²SCAN+rVV10": -1.61, "optB88-vdW": -1.51, "RPBE": -1.41, "range": "0.20 eV, 13% of their mean size (0.12 eV without RPBE)", "signs": "agree"}, "rates": {"about": "By transition-state theory, at kT/h over the highest in free energy of the top and the two sides, with no tunnelling, diffusion or count of equivalent paths. Where two fragments meet, a constant is per site, and is to be multiplied by both coverages. The adsorbate's atoms vibrate harmonically on a rigid slab, with imaginary modes and those under 50 cm⁻¹ raised to that, which understates the entropy of what is loosely bound.", "°C": [200, 300, 400], "forward": {"rev-vdW-DF2_zero_point_change_to_the_top_eV": -0.07, "rev-vdW-DF2_prefactor_over_the_top_at_300_°C_per_s": "4.1e+12", "log10_rate_constant_per_s": {"rev-vdW-DF2": [5.6, 6.9, 7.8], "r²SCAN+rVV10": [5.1, 6.5, 7.4], "optB88-vdW": [5.9, 7.1, 8.0], "RPBE": [5.3, 6.6, 7.6], "range": [0.8, 0.6, 0.6], "range_without_RPBE": [0.8, 0.6, 0.6]}}, "backward": {"rev-vdW-DF2_zero_point_change_to_the_top_eV": -0.06, "rev-vdW-DF2_prefactor_over_the_top_at_300_°C_per_s": "1.9e+13", "log10_rate_constant_per_s": {"rev-vdW-DF2": [-9.7, -5.6, -2.7], "r²SCAN+rVV10": [-11.5, -7.1, -4.0], "optB88-vdW": [-9.7, -5.6, -2.7], "RPBE": [-9.2, -5.2, -2.4], "range": [2.3, 1.9, 1.6], "range_without_RPBE": [1.8, 1.5, 1.3]}}, "from_the_gas": {"about": "Of an ideal gas that is trapped at every collision, and then either leaves or takes this step, on 15 sites a nm².", "collisions_per_site_and_s_at_10_Pa": [6800.0, 6200.0, 5700.0], "log10_chance_per_collision": {"rev-vdW-DF2": [-5.3, -4.7, -4.2], "r²SCAN+rVV10": [-3.6, -3.3, -3.0], "optB88-vdW": [-5.5, -4.8, -4.3], "RPBE": [-12.8, -10.8, -9.4], "range": [9.2, 7.5, 6.4], "range_without_RPBE": [1.9, 1.5, 1.3]}}}, "in_rev-vdW-DF2": {"apart": {"CH3I*": "I to 1 Co and 1 Si", "CH3*": "C to 1 Si", "I*": "I to 1 Co and 1 Si"}, "along_the_path": {"before": {"eV_against_the_top_on_the_structures_mesh": -0.7, "parting_C1–I5_Å": 2.2, "bonded": "I to 1 Co and 1 Si"}, "top": {"eV_against_the_top_on_the_structures_mesh": 0.0, "parting_C1–I5_Å": 2.76, "bonded": "I to 1 Co and 2 Si"}, "after": {"eV_against_the_top_on_the_structures_mesh": -2.05, "parting_C1–I5_Å": 3.42, "bonded": "C to 1 Si; I to 1 Co and 1 Si"}}, "at_the_top": {"bonds_to_the_slab_Å": {"I5–Co(s)": [2.6], "I5–Si(s)": [2.79, 3.05]}, "own_bonds_Å": {"C1–H2": 1.09, "C1–H3": 1.09, "C1–H4": 1.09}, "bader_charge_e": -0.16, "bader_charges_e": {"C1": -0.18, "H2": 0.05, "H3": 0.03, "H4": 0.05, "I5": -0.11}, "work_function_eV": {"clean": 5.15, "with_it": 4.69}, "d_band_centre_of_the_bonded_atoms_when_clean_eV": -1.26, "moment_of_the_cell_μB": 0.27, "largest_move_of_a_slab_atom_Å": 0.15, "wavenumbers_cm-1": "281i 43 48 63 114 136 186 512 530 922 1357 1379 2993 3132 3161", "structure_Å": "C1 0.00 0.00 2.82; H2 0.59 0.87 2.53; H3 -0.47 0.05 3.80; H4 0.42 -0.98 2.58; I5 -2.63 0.32 2.02; Co(s) -2.40 0.78 -0.52; Si(s) -4.42 -0.36 0.01; Si(s) -0.43 -0.35 0.01"}}, "notes": ["In RPBE the reactant lies above the free molecule at this structure, so that method's rates here mean little.", "No barrier was sought between the gas and its adsorbed state."], "run_times": ["a search for a fragment's poses with the learned potential PET-MAD (113 atoms): 261 s on 16 vCPUs (AMD EPYC).", "a search for a step's saddles with the learned potential PET-MAD (113 atoms): 1,168 s on 16 vCPUs (AMD EPYC).", "rev-vdW-DF2 search for a saddle and its ends in our DFT code, with the learned potential PET-MAD choosing the steps, 2 runs (113 atoms): 846 to 875 s each on 16 vCPUs (AMD EPYC).", "rev-vdW-DF2 relaxation of a slab in our DFT code (108 atoms): 32 s on 16 vCPUs (AMD EPYC).", "rev-vdW-DF2 single point on a slab in our DFT code, with a search for lower electronic states, 3 runs (108 to 113 atoms): 19 to 879 s each on 16 vCPUs (AMD EPYC).", "r²SCAN+rVV10 single point on a slab in our DFT code, with a search for lower electronic states (108 atoms): 115 s on 16 vCPUs (AMD EPYC).", "optB88-vdW single point on a slab in our DFT code, with a search for lower electronic states (108 atoms): 45 s on 16 vCPUs (AMD EPYC).", "RPBE single point on a slab in our DFT code, with a search for lower electronic states (108 atoms): 34 s on 16 vCPUs (AMD EPYC).", "searches for saddles and their ends with a learned potential, and not DFT (113 atoms): 13 s on one shared H100.", "r²SCAN+rVV10 single point on a slab in our DFT code, with a search for lower electronic states (113 atoms): 163 s on 32 vCPUs (AMD EPYC).", "optB88-vdW single point on a slab in our DFT code, with a search for lower electronic states (113 atoms): 176 s on 32 vCPUs (AMD EPYC).", "RPBE single point on a slab in our DFT code, with a search for lower electronic states (113 atoms): 189 s on 32 vCPUs (Intel Xeon).", "rev-vdW-DF2 force constants of an adsorbate by finite differences in our DFT code (113 atoms): 902 s on 16 vCPUs (AMD EPYC)."]}